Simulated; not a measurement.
{"formula": "Sr3V2O8", "space_group": "R-3m", "property": "quasiparticle band gap", "method": {"name": "G₀W₀ from r²SCAN with the DFT code's correction for the incomplete basis, without phonons or spin–orbit coupling, but for the values that name the coupling", "program": "The DFT code, with the basis correction from", "known_error": "In our tests on 28 compounds of Ti, V or Cr, G₀W₀ from r²SCAN with the basis correction and the self-energy's diagonal alone missed 9 measured band gaps by 0.3 eV on average (by 6% in the median) and by 0.9 at worst, and was too wide in 7 and too narrow in 2. It lay from 0.27 eV below to 2.61 eV above the 19 measured optical gaps, which excitons can lower, and differed from them by 32% in the median. Spin–orbit coupling was included in 24 of those tests."}, "notes": ["For the gap with spin–orbit coupling, each band edge is moved as the coupling moves it in r²SCAN.", "Excitons absorb light below this gap: by some tens of meV in a covalent semiconductor, by up to several tenths of an eV in an oxide, and by 1 to 4 eV where molecular ions or separate groups, such as NO₂⁻ or VO₄³⁻, hold them.", "Coordinates of k are in the reciprocal axes of the conventional cell."], "caution": "Some of these results are doubtful; see the notes after them.", "values": {"band_gap_eV": 5.93, "gap_type": "indirect", "valence_top_at": "Γ", "conduction_bottom_at": "zone-boundary point k = (0.5, 0, 0.5)", "least_direct_gap_eV": 6.1, "least_direct_gap_at": "near k = (0.38, 0, 1.13)", "numerical_error_eV": 0.25, "quasiparticle_weight_at_valence_top": 0.76, "quasiparticle_weight_at_conduction_bottom": 0.76, "gap_between_the_same_states_in_r²SCAN_eV": 4.11, "gap_between_the_same_states_with_bare_exchange_eV": 16.2, "band_gap_with_spin_orbit_eV": 5.92, "valence_top_with_spin_orbit_at": "zone-boundary point k = (0, 0, 1.5)", "least_direct_gap_with_spin_orbit_eV": 6.1}, "measured": ["Measured: band gap 3.75 eV (powder, UV-vis diffuse reflectance).", "Measured: band gap 3.45 eV (powder, 295 K, UV-visible diffuse reflectance).", "Measured: optical gap 3.75 eV (powder, diffuse reflectance edge).", "Measured: optical gap 3.85 eV (rhombohedral, fundamental absorption boundary, optical absorption)."], "structure": {"cell": {"a": 5.609, "c": 20.119}, "sites": [["Sr", "3a", 0, 0, 0], ["Sr", "6c", 0, 0, 0.202], ["V", "6c", 0, 0, 0.4061], ["O", "6c", 0, 0, 0.322], ["O", "18h", 0.1659, 0.8341, 0.5652]], "relaxed_in": "r²SCAN", "starting_structure": "a measured one from the Crystallography Open Database"}, "ground_state": {"method": "r²SCAN", "program": "dft", "energy_above_hull_meV_per_atom": 0, "band_gap_eV": 4.1, "magnetic_order": "none"}, "notes_on_the_results": {"notes": ["In r²SCAN the valence-band top is at the zone-boundary point k = (0, 0, 1.5), where G₀W₀'s band is too near its own top to tell which is higher.", "On 32 k-points, with the screening and the empty bands cut off at 100 eV, G₀W₀'s gap is an unconverged 6.24 eV between the final edge states. Extrapolating the mesh, from 16 and 32 points, changes that by −0.01 eV. The DFT code's own correction for the incomplete basis, taken from two further runs on that finer mesh, one without it and one with it and with the program's own choice of bands and screening cutoff, changes it by −0.31 eV. The numerical error is about ±0.25 eV, mostly from the basis. The basis's share of that error isn't measured for this crystal, but is taken as 40% of the correction, and at least 0.25 eV.", "The compact d levels of V converge very slowly with the basis in GW, so where they form a band edge, the gap rests on the DFT code's correction for that basis, and may be off by a few tenths of an eV. Its accuracy isn't established for V, where the error may be larger.", "Spin–orbit coupling changes r²SCAN's gap by under 0.02 eV.", "As is usual, this G₀W₀ takes only the self-energy's diagonal, and linearises the quasiparticle equation. The weights Z are from the runs without the basis correction.", "The DFT code gives the quasiparticle levels and their correction for the basis, and our own scripts extrapolate them in k-points and interpolate them onto a denser mesh of k-points."]}, "run_times": {"this_property": ["G₀W₀@r²SCAN quasiparticle energies with their ground state, 2 runs (13 atoms, 467 bands, 100 eV screening cutoff): 72 s (16 k-points) and 3.3 min (32 k-points) on 4 vCPUs (AMD EPYC).", "r²SCAN single point with band energies (13 atoms, 4×4×4 k-mesh, bands at 2 k-points): 4 s on 4 vCPUs (AMD EPYC).", "G₀W₀@r²SCAN quasiparticle energies without the basis correction, with their ground state (13 atoms, 32 k-points, 467 bands, 100 eV screening cutoff): 33 s on 4 vCPUs (AMD EPYC).", "G₀W₀@r²SCAN quasiparticle energies with the basis correction, with their ground state (13 atoms, 32 k-points, 315 bands, 100 eV screening cutoff): 31 s on 4 vCPUs (AMD EPYC).", "r²SCAN+SOC single point with band energies (13 atoms, 4×4×4 k-mesh, with a search for the band edges): 87 s on 16 vCPUs (AMD EPYC).", "Together these used 46 vCPU-minutes."]}}